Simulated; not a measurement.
{"formula": "MnFe2I6Br2", "space_group": "P-3", "property": "magnetic ground state among collinear orders", "method": {"name": "r²SCAN+U+rVV10 (U = 1.7 eV on Mn and 2.5 eV on Fe)", "program": "dft", "known_error": "On oxides and halides with a U in our tests, it told rightly whether a magnet has a net moment or is an antiferromagnet in 158 of 184, missed measured ordered moments by 0.3 μB on average, and gave an order to 10 of 11 that really have none. Its competing phases and elements may have used any of our builds. Put on one zero, their energies agreed within 0.13 meV per atom in nine of ten, but about one magnetic run in fifty ended in another state."}, "notes": ["The moments are spins alone, and a site's is that within a sphere whose radius is about 0.4 of its atom's shortest bond.", "The values with spin–orbit coupling rest on a further run, with no atom moved and the spins started along c. All the others leave it out.", "In our tests on five chlorides and bromides, the gap in r²SCAN with a U was up to 1.5 eV too narrow.", "With spin–orbit coupling a gap in r²SCAN+U+rVV10 is usually too narrow, so it needn't be nearer the real one than the gap without."], "caution": "Some of these results are doubtful; see the notes after them.", "values": {"magnetic_order": "antiferromagnetic", "kind_of_order_is_decided_in_this_method": true, "net_moment_μB_per_formula_unit": 0.0, "site_moments_μB": {"Mn": [4.55, -4.55], "Fe": [3.74, -3.74], "I": [0.1, -0.1], "Br": [0.17, -0.17]}, "with_spin_orbit": {"sizes_of_spin_moments_μB": {"Mn": 4.55, "Fe": 3.73, "Br": 0.17}}, "without_it_on_the_same_k_points": {"sizes_of_spin_moments_μB": {"Mn": 4.55, "Fe": 3.74, "Br": 0.17}}, "list_of_orders": [{"order": "the ground state's order (spins opposed in all of the Fe–Mn pairs at 4.86 Å and all of the Fe–Fe pairs at 6.27 Å)", "energy_meV_per_magnetic_atom": -77}, {"order": "Fe opposed to Mn (spins opposed in all of the Fe–Mn pairs at 4.86 Å and none of the Fe–Fe pairs at 6.27 Å)", "energy_meV_per_magnetic_atom": -76}, {"order": "spins opposed in 2/3 of the Fe–Mn pairs at 4.86 Å and 2/3 of the Fe–Fe pairs at 6.27 Å", "energy_meV_per_magnetic_atom": -58}, {"order": "parallel spins", "energy_meV_per_magnetic_atom": 0}]}, "structure": {"cell": {"a": 7.145, "c": 9.732}, "sites": [["Mn", "1a", 0, 0, 0], ["Fe", "2d", "1/3", "2/3", 0.2596], ["I", "6g", -0.0094, 0.3224, 0.175], ["Br", "2d", "1/3", "2/3", 0.4946]], "relaxed_in": "r²SCAN+U+rVV10 (U = 1.7 eV on Mn and 2.5 eV on Fe)", "starting_structure": "a calculated one from the Alexandria database"}, "ground_state": {"method": "r²SCAN+U+rVV10", "program": "dft", "energy_above_hull_meV_per_atom": 137}, "notes_on_the_results": {"notes": ["By their coarse meshes of k-points, the list's energies can be several meV off.", "Spins are opposed in all of the Fe–Mn pairs at 4.84 Å and in all of the Fe–Fe pairs at 6.24 Å. The spins form alternating (001) layers, 2.5 to 4.7 Å apart.", "This is the lowest state found from ten collinear starts. The list's distances and energies, per Mn or Fe atom, are from rougher runs with fewer k-points, on the structure relaxed from parallel spins. With the two compared states relaxed and with the full k-points, this state lies 82 meV per Mn or Fe atom below parallel spins. The list leaves out further states, from −57 up.", "The ground state's band edges weren't searched for again with spin–orbit coupling, so its gap with that may be too wide."]}}